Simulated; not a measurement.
{"formula": "LuPd2Si2", "space_group": "I4/mmm", "property": "surface energy and work function", "of": {"face": "(0 0 1)", "terminations": ["half a plane of Si, with Lu at 1.14 Å beneath it as cut", "half a plane of Si, with 2 Pd at 1.34 Å beneath it as cut"]}, "method": {"name": "r²SCAN on a slab", "program": "dft", "known_error": "In our r²SCAN tests, work functions were 0.2 eV too low on average and up to 0.7 (37 faces of 16 crystals), and five elements' mean surface energies within 21% of measurement; compounds' are untested."}, "notes": ["The surface stress is rough: in our test on one face of a metal, it went from 0.8 to 1.9 N/m with the mesh and the thickness.", "The cut leaves half of one plane on each side, and a face that ends in a whole plane can have very different values.", "The cut breaks 24.1 Lu–Pd (3.21 Å), 12.0 Lu–Si (3.10 Å), 12.0 Pd–Si (2.44 Å) and 3.0 Si–Si (2.29 Å) bonds per nm², for the two new faces together.", "The slab's two sides differ, so its energy and stress are their means, and any pair of numbers is in the order of the terminations.", "The slab is bare and stoichiometric. A learned potential (PET-OMat) chose its cut and starting positions, from which r²SCAN relaxed it, with its middle held. A reconstruction may have been missed, and no other thickness was tried."], "structure": {"cell": {"a": 4.077, "c": 9.932}, "sites": [["Lu", "2a", 0, 0, 0], ["Pd", "4d", 0, 0.5, 0.25], ["Si", "4e", 0, 0, 0.385]], "relaxed_in": "r²SCAN", "starting_structure": "a calculated one from the Materials Project", "slab": {"atoms": 30, "thickness_A": 14.9, "surface_cell": {"a": 5.77, "b": 5.77, "gamma": 90.0}}}, "values": {"mean_surface_energy_J_per_m2": 1.65, "work_function_eV": [4.46, 4.74], "mean_tensile_surface_stress_averaged_over_directions_N_per_m": 1.4, "outer_atoms_move_out_from_slab_middle_A": [{"Si": -0.11}, {"Si": -0.29}]}, "ground_state": {"method": "r²SCAN", "program": "dft", "energy_above_hull_meV_per_atom": 0, "magnetic_order": "none"}, "notes_on_the_results": {"notes": ["Another cut of this face gives 1.8 J/m², as the mean of its two sides.", "Another cut of this face gives 1.9 J/m²."]}, "run_times": {"this_property": ["The learned potential PET-OMat, first guess at the structure, which DFT may not use (5 atoms): 9 s on 4 vCPUs (AMD EPYC).", "The learned potential PET-OMat, screening and relaxations of candidate slabs, 3 runs (at most 112 atoms): from 28 s (1 face) to 1.9 min (12 faces) on 16 vCPUs (AMD EPYC), summing to 2.9 min.", "r²SCAN relaxation in a fixed cell, 6 runs (cell with vacuum, 5 steps): from 18 s (15 atoms, 81 k-points) to 87 s (30 atoms, 45 k-points) on 16 vCPUs (Intel Xeon), summing to 6.5 min.", "r²SCAN single point, 8 runs: from 28 s (10 atoms, 1,400 k-points) to 2.0 min (30 atoms, 98 k-points, cell with vacuum) on 16 vCPUs (Intel Xeon), summing to 9.2 min.", "r²SCAN single point, 4 runs: from 22 s (5 atoms, 14×14×14 k-mesh) to 89 s (5 atoms, 2,548 k-points) on 4 vCPUs (Intel Xeon), summing to 4.4 min.", "Together these used 5.2 vCPU-hours.", "These runs were for 6 cuts of its faces together."]}}